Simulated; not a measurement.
{"formula": "Sn3WO6", "space_group": "C2/c", "property": "Mössbauer parameters", "of": {"nucleus": "119Sn"}, "method": {"name": "r²SCAN+rVV10", "program": "dft", "known_error": "In our tests its isomer shifts missed 27 measured ones by 0.12 mm/s on average, and its splittings were typically a quarter off, and too large for tin(II)."}, "notes": ["The parameters are for atoms at rest. The splitting has the sign of eQVzz, for the excited nucleus's tabulated quadrupole moment Q of −132 mb (Stone, IAEA, INDC(NDS)-0833, 2021). A site's number counts its element's sites in the structure's order.", "The isomer shift is against CaSnO₃ or SnO₂, from the density at the nucleus by a straight line that is fitted to measured shifts. How well it ranks similar crystals hasn't been tested.", "Spin–orbit coupling is left out, which can move the gradients at and beside Sn and W. In our tests it moved some heavy elements' by next to nothing, and Bi's in Bi₂Se₃ by over half.", "The remaining notes are on the crystal's structure and ground state.", "The gap in r²SCAN+rVV10 is typically 20 to 30% too narrow, by our tests."], "structure": {"cell": {"a": 12.684, "b": 8.04, "c": 13.693, "beta": 111.49}, "sites": [["Sn", "8f", 0.0733, 0.1262, 0.1171], ["Sn", "8f", 0.1624, 0.4364, 0.3721], ["Sn", "8f", 0.1668, 0.1494, 0.8844], ["W", "8f", 0.0792, 0.3689, 0.5913], ["O", "8f", 0.0441, 0.1453, 0.5432], ["O", "8f", 0.0454, 0.4004, 0.0795], ["O", "8f", 0.0634, 0.3568, 0.8799], ["O", "8f", 0.1707, 0.3417, 0.722], ["O", "8f", 0.1869, 0.3926, 0.5307], ["O", "8f", 0.2101, 0.1407, 0.0596]], "relaxed_in": "r²SCAN+rVV10", "starting_structure": "a calculated one from the Materials Project"}, "values": {"sites": {"Sn1": {"isomer_shift_mm_per_s": 3.09, "quadrupole_splitting_mm_per_s": 1.94, "Vzz_1e21_V_per_m2": -23.3, "asymmetry": 0.17, "Vzz_axis": "at 44° to its shortest bond (to O)"}, "Sn2": {"isomer_shift_mm_per_s": 3.08, "quadrupole_splitting_mm_per_s": 2.47, "Vzz_1e21_V_per_m2": -29.1, "asymmetry": 0.38, "Vzz_axis": "at 43° to its shortest bond (to O)"}, "Sn3": {"isomer_shift_mm_per_s": 3.25, "quadrupole_splitting_mm_per_s": 2.22, "Vzz_1e21_V_per_m2": -26.1, "asymmetry": 0.41, "Vzz_axis": "at 42° to its shortest bond (to O)"}}, "mean_isomer_shift_mm_per_s": 3.14}, "ground_state": {"method": "r²SCAN+rVV10", "program": "dft", "energy_above_hull_meV_per_atom": 35, "magnetic_order": "none"}, "notes_on_the_results": {"notes": ["By Löwdin's projections, Sn1's valence shell holds 1.67 s and 1.43 p electrons, of which the p orbital along the axis of Vzz holds 0.66 electrons, and the two across it 0.39 each on average; Sn2's valence shell holds 1.68 s and 1.40 p electrons, of which the p orbital along the axis of Vzz holds 0.68 electrons, and the two across it 0.36 each on average; Sn3's valence shell holds 1.70 s and 1.38 p electrons, of which the p orbital along the axis of Vzz holds 0.64 electrons, and the two across it 0.37 each on average. These counts move charge from anions to cations, so they compare only between sites with like neighbours, and to about 0.03 electron. They can explain a change of tens of percent in a gradient, but no smaller one. In a few test crystals an s electron was worth about +3.6 mm/s of shift, and a p electron −0.4."]}, "run_times": {"this_property": ["r²SCAN+rVV10 single point with electric field gradients (40 atoms, 60 k-points): 20 s on 16 vCPUs (AMD EPYC).", "r²SCAN+rVV10 single point (40 atoms, 60 k-points): 37 s on 16 vCPUs (AMD EPYC).", "Together these used 15 vCPU-minutes."]}}